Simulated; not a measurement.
{"formula": "Pr2MoO6", "space_group": "I4_1/acd", "property": "Bader charges", "method": {"name": "r²SCAN, with Bader's analysis of the density", "program": "our DFT code", "known_error": "In our tests on ten compounds of lanthanides with 4f in the core, our DFT code's charge on the lanthanide was 0.03 to 0.08 e higher than VASP's, and no other element's differed by more."}, "notes": ["Sites are numbered by element in the order of the structure's list, and are given only where an element's atoms differ by 0.05 e or more.", "A Bader charge is not an oxidation state: in a salt it's usually smaller, and in an alloy it also counts how the atoms share the space.", "Our own script averages the atoms' charges, and gives any maximum of the density on a bond between two like atoms of a non-metal or metalloid to those atoms.", "The remaining notes are on the crystal's structure and ground state.", "Pr is calculated as trivalent, with its 4f electrons held in the core, so their moment and levels are left out. Its PAW file is pslibrary's, regenerated with an added f projector that was set by agreement with VASP.", "Pr's filled 4f level can really lie above the anions' bands, and narrow the gap greatly.", "The gap in r²SCAN is usually too narrow, unless a real 4f level lies inside it."], "structure": {"origin_choice": 2, "cell": {"a": 5.75, "c": 31.882}, "sites": [["Pr", "16d", 0, 0.25, 0.0383], ["Mo", "8a", 0, 0.25, 0.375], ["O", "16e", 0.2441, 0, 0.25], ["O", "32g", 0.1674, 0.0799, 0.8394]], "relaxed_in": "r²SCAN", "starting_structure": "a measured one from the Crystallography Open Database"}, "values": {"mean_charges_e": {"Pr": 2.24, "Mo": 2.75, "O": -1.21}, "charges_of_unlike_sites_e": {"O1": -1.39, "O2": -1.11}, "mean_basin_volumes_Å3": {"Pr": 17.2, "Mo": 9.9, "O": 14.6}}, "ground_state": {"method": "r²SCAN", "program": "our DFT code", "energy_above_hull_meV_per_atom": 0, "magnetic_order_without_4f_moments": "none"}, "notes_on_the_results": {"notes": ["The remaining notes are on the crystal's structure and ground state.", "The crystal's relaxation began in space group I-4c2 with 36 atoms in the primitive cell, and ended within 0.03 Å of the higher symmetry of space group I4_1/acd."]}, "run_times": {"this_property": ["Our DFT code, r²SCAN single point with Bader charges (36 atoms, 100 k-points): 27 s on 16 vCPUs (AMD EPYC)."]}}